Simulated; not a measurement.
{"formula": "K5CoO2Te", "space_group": "P4/mmm", "property": "Bader charges", "method": {"name": "r²SCAN+rVV10, with Bader's analysis of the density", "program": "our DFT code", "known_error": "In our tests on over 100 crystals, our DFT code's and VASP's mean charges of an element differed by 0.01 e in the median, and by about 0.3 e at most, in perchlorates, where our DFT code's match a calculation with all the electrons."}, "notes": ["A Bader charge is not an oxidation state: in a salt it's usually smaller, and in an alloy it also counts how the atoms share the space.", "Our own script averages the atoms' charges, and gives any maximum of the density on a bond between two like atoms of a non-metal or metalloid to those atoms.", "The values leave out spin–orbit coupling.", "The remaining notes are on the crystal's structure and ground state.", "Without a U, the gap in r²SCAN+rVV10 of a compound with moments on an open d shell can be several times too narrow.", "r²SCAN+rVV10 can choose the wrong magnetic order, or give one to a crystal that really has none."], "values": {"mean_charges_e": {"K": 0.78, "Co": 0.27, "O": -1.32, "Te": -1.51}, "mean_basin_volumes_Å3": {"K": 23.1, "Co": 34.0, "O": 17.7, "Te": 62.7}}, "structure": {"cell": {"a": 5.363, "c": 8.81}, "sites": [["K", "1a", 0, 0, 0], ["K", "4i", 0, 0.5, 0.2733], ["Co", "1b", 0, 0, 0.5], ["O", "2g", 0, 0, 0.3031], ["Te", "1c", 0.5, 0.5, 0]], "relaxed_in": "r²SCAN+rVV10", "starting_structure": "a calculated one, made by putting other elements into a structure from the Materials Project or the Crystallography Open Database and relaxing it with the learned potential PET-OMat"}, "ground_state": {"method": "r²SCAN+rVV10", "program": "our DFT code", "energy_above_hull_meV_per_atom": 0, "magnetic_order": "antiferromagnetic"}, "notes_on_the_results": {"notes": ["The basins leave out 2% of the cell, where the density is under 0.001 electrons per bohr³."]}, "run_times": {"this_property": ["Our DFT code, r²SCAN+rVV10 single point with Bader charges (18 atoms, 75 k-points, spin-polarised): 30 s on 16 vCPUs (Intel Xeon)."]}}